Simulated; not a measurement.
{"formula": "KTe2O6", "space_group": "C2/m", "property": "relaxed structure and formation energy", "method": {"name": "r²SCAN", "program": "our DFT code", "known_error": "On oxides and halides in our tests, it missed measured formation enthalpies by 0.07 eV per atom and volumes by 1% on average. Its competing phases and elements may have used any of our builds. Put on one zero, their energies agreed within 0.13 meV per atom in nine of ten, but about one magnetic run in fifty ended in another state."}, "notes": ["A learned potential took the relaxation's first steps, and DFT finished it. No distortion of lower symmetry was looked for, except any that an order of spins or orbitals brings, so the crystal may be unstable against one.", "The values with spin–orbit coupling rest on a further run, with no atom moved. All the others leave it out. In our tests on six compounds, our DFT code and VASP differed by 0.01 eV per atom on average in the coupling's effect on the formation energy.", "The hull is built from a list of measured and predicted phases of these elements, in the same method. Most of those were relaxed by a learned potential and then loosely by DFT, which in a few left the potential's cell as it was.", "A label such as K1 counts that element's sites, in the structure's order.", "The formation energy is relative to bcc K, trigonal Te and O₂ molecules.", "The gap in r²SCAN is typically 20 to 30% too narrow, by our tests."], "caution": "Some of these results are doubtful; see the notes after them.", "structure": {"cell": {"a": 12.428, "b": 7.268, "c": 12.127, "beta": 106.7}, "sites": [["K", "4i", 0.0575, 0, 0.6865], ["K", "4i", 0.4092, 0, 0.8083], ["Te", "2a", 0, 0, 0], ["Te", "2d", 0, 0.5, 0.5], ["Te", "4e", 0.25, 0.25, 0], ["Te", "4f", 0.25, 0.25, 0.5], ["Te", "4i", 0.2375, 0, 0.2599], ["O", "4i", 0.0843, 0, 0.1597], ["O", "4i", 0.2401, 0, 0.5561], ["O", "4i", 0.3025, 0, -0.0019], ["O", "4i", 0.4964, 0, 0.3499], ["O", "8j", 0.0886, 0.1884, 0.9569], ["O", "8j", 0.1156, 0.2972, 0.5418], ["O", "8j", 0.1664, 0.1876, 0.3452], ["O", "8j", 0.2392, 0.2649, 0.8428]], "relaxed_in": "r²SCAN", "before_relaxation": {"source": "a measured one from the Crystallography Open Database", "space_group": "C2/m", "cell": {"a": 12.36, "b": 7.248, "c": 11.967, "beta": 105.68}, "sites": [["K", "4i", 0.066, 0, 0.6917], ["K", "4i", 0.419, 0, 0.8175], ["Te", "2a", 0, 0, 0], ["Te", "2d", 0, 0.5, 0.5], ["Te", "4e", 0.25, 0.25, 0], ["Te", "4f", 0.25, 0.25, 0.5], ["Te", "4i", 0.2344, 0, 0.2579], ["O", "4i", 0.0833, 0, 0.1595], ["O", "4i", 0.2435, 0, 0.5568], ["O", "4i", 0.3022, 0, 0.0196], ["O", "4i", 0.4975, 0, 0.349], ["O", "8j", 0.0888, 0.1861, 0.9557], ["O", "8j", 0.1176, 0.2957, 0.5448], ["O", "8j", 0.1666, 0.1852, 0.3452], ["O", "8j", 0.2469, 0.2425, 0.844]]}}, "values": {"formation_energy_eV_per_atom": -1.263, "energy_above_hull_meV_per_atom": 0, "cohesive_energy_eV_per_atom": 3.76, "band_gap_eV": 1.66, "gap_is_direct": false, "least_direct_gap_eV": 1.85, "density_g_per_cm3": 4.94, "volume_Å3_per_atom": 14.57, "magnetic_order": "none", "formation_energy_with_spin_orbit_eV_per_atom": -1.248, "band_gap_with_spin_orbit_eV": 1.66, "least_direct_gap_with_spin_orbit_eV": 1.85, "dimensions_of_bonding": 3, "is_polar": false, "nearest_neighbours_Å": {"Te–O": 1.81, "K–O": 2.52}, "neighbours": {"K1": "10 O at 2.91 to 3.47 Å [4 more O at 3.68 to 3.70 Å]", "K2": "9 O (1 at 2.52 and 8 at 2.91 to 3.32 Å) [5 more O at 3.63 to 3.68 Å]", "Te1, Te3 and Te4": "6 O at 1.88 to 1.97 Å [TeO₆ octahedron, angles 84 to 96°]", "Te2": "6 O (2 at 1.81 and 4 at 2.02 Å)", "Te5": "5 O (1 at 1.94, 2 at 2.06 and 2 at 2.18 Å)", "O1, O3 and O6": "2 Te at 1.91 to 2.02 Å (133 to 142° apart) and 1 K at 2.91 to 3.00 Å", "O2 and O5": "2 Te at 1.92 to 1.97 Å (135 to 136° apart) and 2 K at 3.12 to 3.47 Å", "O4": "1 Te at 1.81 Å and 1 K at 2.52 Å", "O7": "2 Te at 1.92 and 2.06 Å (117° apart) and 2 K at 2.91 and 3.02 Å", "O8": "2 Te at 1.88 and 2.18 Å (130° apart) and 2 K at 2.98 and 3.15 Å"}, "lowest_mixture_of_other_formulas": [{"formula": "K2Te4O11", "space_group": "P-1", "share_of_atoms": 0.472, "formation_energy_eV_per_atom": -1.282, "structure_is_by_analogy": true}, {"formula": "K2Te2O7", "space_group": "Imma", "share_of_atoms": 0.306, "formation_energy_eV_per_atom": -1.363, "structure_is_by_analogy": true}, {"formula": "TeO3", "space_group": "R-3c", "share_of_atoms": 0.222, "formation_energy_eV_per_atom": -0.932, "structure_is_from": "the Materials Project"}], "energy_above_that_mixture_meV_per_atom": -34}, "measured": ["Measured at an unlisted temperature: a = 12.360 Å, b = 7.248 Å, c = 11.967 Å and β = 105.68° (Daniel et al., Acta Crystallographica B 34, 1782, 1978; COD 2106496). The relaxed volume is 1.6% larger. In the measured cell, the relaxed fractional coordinates put every atom within 0.26 Å of its measured place.", "Measured: volume 14.34 Å³/atom (diffraction)."], "notes_on_the_results": {"notes": ["Through their 6 O, Te1, Te3 and Te4 each share corners with 6 Te (Te–O–Te 117 to 142°). Through its 6 O, Te2 shares corners with 4 Te (Te–O–Te 133°). Through its 5 O, Te5 shares corners with 5 Te (Te–O–Te 117 to 142°). That count leaves out K.", "Learned potentials relaxed some other structures of this formula and put them higher, and DFT didn't calculate them, so one may still be lower. The nearest is in space group Fd-3m, and is estimated to lie about 25 meV per atom higher.", "The relaxed crystal is itself among the listed phases, one from the Materials Project, and the Materials Project or the COD lists a sample in its space group.", "No moments survive from a start with parallel spins.", "The band gap is indirect, from the zone-boundary point k = (1, 0, −0.5) to Γ. The least direct gap lies at Γ. Here k is in the reciprocal axes of the conventional cell."]}, "run_times": {"relaxation_and_ground_state": ["The learned potential PET-MAD, first guess at the structure, which DFT may not use (36 atoms): 13 s on 4 vCPUs (AMD EPYC).", "Our DFT code, r²SCAN single point, 2 runs (36 atoms): 14 s (24 k-points, spin-polarised) and 15 s (72 k-points) on 16 vCPUs (AMD EPYC).", "Our DFT code, r²SCAN single point (36 atoms, 15 k-points): 15 s on 4 vCPUs (AMD EPYC).", "Our DFT code, r²SCAN relaxation (36 atoms, 24 k-points, 14 steps): 28 s on 16 vCPUs (AMD EPYC).", "Our DFT code, r²SCAN single point with band energies, 3 runs (36 atoms, 24 k-points): from 11 s (bands at 11 k-points) to 15 s (bands at 55 k-points) on 16 vCPUs (AMD EPYC), summing to 39 s.", "Our DFT code, r²SCAN+SOC single point with band energies (36 atoms, 15 k-points, bands at 11 k-points): 25 s on 16 vCPUs (AMD EPYC).", "Together these used 34 vCPU-minutes."]}}